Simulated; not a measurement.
{"formula": "ScOs2", "space_group": "P6_3/mmc", "property": "relaxed structure and ground state", "method": {"name": "r²SCAN0", "program": "dft", "in_general": "The crystal is relaxed with density functional theory in a plane-wave PAW code, using r²SCAN0, a hybrid of r²SCAN with a quarter of exact exchange, with spin. DFT starts from a learned potential's guess (PET-MAD or PET-OMat) where that lies near the starting structure, and from the starting structure too where the guess goes far. A few collinear magnetic orders are tried wherever a moment survives, and the relaxation keeps the starting symmetry unless such an order lowers it. All this is at 0 K, for perfectly ordered crystals, without zero-point energy, spin–orbit coupling, a Hubbard U or long-range dispersion forces. Here r²SCAN relaxes each crystal first and searches its magnetic orders. r²SCAN0 then relaxes it again on a coarser k-mesh, and its energy is corrected to the usual mesh by the change that r²SCAN shows between the two. In HSE06, where we tested it, that leaves an error of about 2 meV per atom in an insulator, and up to 20 in a metal. Where both functionals give a crystal no moments and a gap of over 0.15 eV, and r²SCAN shows that the coarser mesh displaces its structure, that is corrected in the same way."}, "notes": ["r²SCAN0 began from r²SCAN's result, and ran on a coarser k-mesh. Its energy is corrected to the usual mesh by the change that r²SCAN shows between the two, which in a metal leaves it uncertain by 5 to 20 meV per atom."], "caution": "Some of these results are doubtful; see the notes after them.", "values": {"volume_Å3_per_atom": 16.36, "density_g_per_cm3": 14.39, "formation_energy_eV_per_atom": -0.432, "band_gap_eV": 0.0, "magnetic_order": "ferromagnetic", "net_spin_moment_μB_per_formula_unit": 0.96, "largest_atomic_spin_moment_μB": 0.71}, "structure": {"cell": {"a": 5.161, "c": 8.512}, "sites": [["Sc", "4f", "1/3", "2/3", 0.0673], ["Os", "2a", 0, 0, 0], ["Os", "6h", 0.8265, 0.653, 0.25]], "relaxed_in": "r²SCAN0", "starting_structure": "a calculated one from the Materials Project", "before_relaxation": {"space_group": "P6_3/mmc", "cell": {"a": 5.177, "c": 8.597}, "sites": [["Sc", "4f", "1/3", "2/3", 0.067], ["Os", "2a", 0, 0, 0], ["Os", "6h", 0.8272, 0.6544, 0.25]]}}, "notes_on_the_results": {"notes": ["Relaxed ScOs₂: space group P6_3/mmc, 12 atoms in the primitive cell, 16.36 Å³ per atom, 14.39 g/cm³", "Neighbours: Sc has 12 Os (6 at 3.01, 3 at 3.03 and 3 at 3.06 Å) and 4 Sc (1 at 3.11 and 3 at 3.19 Å). Os1 has 6 Os at 2.63 Å and 6 Sc at 3.03 Å [icosahedron]. Os2 has 6 Os (2 at 2.47, 2 at 2.63 and 2 at 2.69 Å) and 6 Sc (4 at 3.01 and 2 at 3.06 Å) [icosahedron].", "Formation energy: −0.432 eV per atom, from hcp Sc (space group P6_3/mmc, ferromagnetic in the lowest state that our search found in r²SCAN0, unlike the real metal) and hcp Os (space group P6_3/mmc).", "Magnetism: ferromagnetic, with a net moment of 0.96 μB per formula unit (μ₀M = 0.228 T). The moments within atomic spheres, whose radii are about 0.4 of each atom's shortest bond and so grow with it, are Sc −0.10, Os1 0.71, Os2 0.44 μB. r²SCAN gives smaller moments or none. These came from a start with parallel high spins in r²SCAN0, which ended 17 meV per atom below its run from r²SCAN's state, before any atom moved. Opposed spins of that size weren't tried, so they may lie lower.", "The d or f electrons can settle in several states. Started with a U on them, they end 17 meV per atom lower than from the usual start, before r²SCAN0 moves any atom, and that state is given. The U itself isn't in the result. In a metal so small a difference may come from the coarse k-mesh, so the other state may be the lower. In a magnetic alloy or element, r²SCAN0 has several states of the d orbitals, and one of lower symmetry may lie below this one. In our tests in HSE06 one did in four of eight such metals, by 0.04 to 0.21 eV per atom.", "r²SCAN had relaxed the crystal to 16.52 Å³ per atom.", "Band gap (r²SCAN0): none, so it is a metal."], "on_the_method": {"caveats": ["The U itself isn't in the result. In a metal so small a difference may come from the coarse k-mesh, so the other state may be the lower. In a magnetic alloy or element, r²SCAN0 has several states of the d orbitals, and one of lower symmetry may lie below this one. In our tests in HSE06 one did in four of eight such metals, by 0.04 to 0.21 eV per atom."]}}, "run_times": {"this_calculation": ["r²SCAN single point, 18 runs (12 atoms): from 5 s (75 k-points) to 69 s (75 k-points, spin-polarised) on 4 vCPUs, summing to 6.7 min.", "r²SCAN single point, 6 runs (spin-polarised): from 12 s to 28 s (both of those: 12 atoms, 196 k-points, light settings) on 16 vCPUs, summing to 1.9 min.", "r²SCAN relaxation, 2 runs (12 atoms): 10 s (245 k-points, 6 steps) and 14 s (600 k-points, 4 steps) on 16 vCPUs (AMD EPYC).", "r²SCAN0 single point, 3 runs (12 atoms, 75 k-points): from 87 s to 7.3 min (spin-polarised) on 16 vCPUs, summing to 15 min.", "r²SCAN0 relaxation, 2 runs (12 atoms, 75 k-points): 9.1 min (spin-polarised, 6 steps) and 14 min (8 steps) on 16 vCPUs.", "Together these used 11 vCPU-hours."]}}